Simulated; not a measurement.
{"formula": "Ti6RuAs2", "space_group": "P-62m", "property": "Mössbauer parameters", "of": {"nucleus": "99Ru"}, "method": {"name": "r²SCAN", "program": "dft", "known_error": "In our tests its isomer shifts missed 11 measured ones by 0.06 mm/s on average, of a range of 1.9."}, "notes": ["The parameters are for atoms at rest. Velocities are for the γ ray of 89.4 keV. The coupling is eQVzz, for the excited level's tabulated quadrupole moment Q of +231 mb (Stone, IAEA, INDC(NDS)-0833, 2021).", "The hyperfine field rests on the calculated magnetic order, leaves out its orbital and dipolar parts, which can be as large, and isn't given as a value. In our tests on two oxides, with parallel spins, it was 0.9 and 2.9 times the measured one.", "The isomer shift is against Ru metal, from the density at the nucleus by a straight line that is fitted to the measured shifts of 11 sites. Four of those are complex ions, which we calculated in salts of our own choice. We haven't compared this nucleus's calculated couplings with measured ones.", "The gradients are those of the magnetic state, whose order, uneven filling of the orbitals or slight distortion can give a site a gradient or an asymmetry that the structure's symmetry forbids."], "caution": "The crystal's structure or ground state is in some doubt; see the notes after the results.", "values": {"sites": {"Ru": {"isomer_shift_mm_per_s": 0.42, "quadrupole_coupling_mm_per_s": 1.06, "Vzz_1e21_V_per_m2": 13.6, "asymmetry": 0, "Vzz_axis": "along c", "contact_hyperfine_field_T": null}}}, "structure": {"cell": {"a": 7.044, "c": 3.359}, "sites": [["Ti", "3f", 0.4135, 0, 0], ["Ti", "3g", 0.7409, 0, 0.5], ["Ru", "1a", 0, 0, 0], ["As", "2d", "1/3", "2/3", 0.5]], "relaxed_in": "r²SCAN", "starting_structure": "a calculated one from the Alexandria database"}, "ground_state": {"method": "r²SCAN", "program": "dft", "energy_above_hull_meV_per_atom": 105, "magnetic_order": "ferromagnetic", "kind_of_order_is_decided_in_this_method": false}, "notes_on_the_results": {"notes": ["At Ru the calculation gives a contact hyperfine field of +2.5 T, counted as positive along the crystal's net spin moment.", "By Löwdin's projections, Ru's d orbitals hold 7.44 electrons, and dxy + dx²−y² − (dxz + dyz)/2 − dz² is +0.05, with z along the axis of Vzz. These counts move charge from anions to cations, so they compare only between sites with like neighbours, and to about 0.03 electron. A positive imbalance makes Vzz more positive, but uneven p orbitals, which aren't counted, often outweigh it.", "The remaining notes are on the crystal's structure and ground state.", "The magnetic order is undecided, since the lowest states are too close to rank with confidence. DFT often gives a metal weak moments that the real one lacks, so this one's may not be real."]}, "run_times": {"this_property": ["r²SCAN single point with electric field gradients, 2 runs (9 atoms, spin-polarised): 71 s (1,539 k-points) and 85 s (3,456 k-points) on 16 vCPUs (Intel Xeon).", "r²SCAN single point (9 atoms, 735 k-points, spin-polarised): 3.2 min on 4 vCPUs (Intel Xeon).", "Together these used 55 vCPU-minutes."]}}